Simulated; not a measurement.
{"formula": "BaTiGeO5", "space_group": "C2/c", "property": "refractive index and optical absorption", "method": {"name": "r²SCAN by independent particles, moved to HSE06's gap, without excitons, local fields, phonons or spin–orbit coupling", "program": "dft", "known_error": "In our tests on 54 crystals with direct gaps over 1.2 eV, it missed the refractive index measured below the gap by 3% on average, while Abbe numbers were about a quarter too high, and absorption near the edge was often only half the measured."}, "notes": ["The onsets share the error of HSE06's gap. In our tests on 35 oxides of early transition metals to which it gave over 4 eV, HSE06's gap was always wider than the measured one, mostly an edge of absorption, by 1.0 eV on average.", "Coordinates of k are in the reciprocal axes of the conventional cell.", "The remaining notes are on the crystal's structure and ground state.", "In a wide-gap oxide of Ti, V, Nb, Ta, Mo or W, the gap in r²SCAN is typically 0 to 15% below the measured edge of absorption, by our tests."], "values": {"refractive_index_at_long_wavelengths": 2.02, "electronic_permittivity": 4.07, "refractive_index_at_589_nm": 2.08, "refractive_index_at_589_nm_by_polarisation": {"nearly perpendicular to the bc plane": 1.99, "along b": 2.03, "at 5° from c": 2.2}, "birefringence_at_long_wavelengths": 0.176, "birefringence_at_589_nm": 0.207, "abbe_number": 23, "onset_of_direct_absorption_at_1_per_μm_eV": 4.39, "onset_above_band_gap_eV": 0.13, "onset_of_direct_absorption_at_10_per_μm_eV": 4.59, "direct_absorption_at_589_nm_per_μm": 0, "efficiency_of_an_ideal_solar_cell_0.5_μm_thick_by_direct_absorption_percent": 0.0}, "structure": {"cell": {"a": 6.971, "b": 9.321, "c": 7.29, "beta": 113.1}, "sites": [["Ba", "4e", 0, 0.3322, 0.25], ["Ti", "4a", 0, 0, 0], ["Ge", "4e", 0, 0.6919, 0.25], ["O", "4e", 0, 0.0511, 0.25], ["O", "8f", 0.0903, 0.1993, 0.6025], ["O", "8f", 0.1985, 0.4225, 0.9094]], "relaxed_in": "r²SCAN", "starting_structure": "a calculated one from the Alexandria database"}, "ground_state": {"method": "r²SCAN", "program": "dft", "energy_above_hull_meV_per_atom": 33, "magnetic_order": "none"}, "notes_on_the_results": {"notes": ["Every transition is moved up by 1.16 eV, which makes the least direct gap 4.37 eV, as in HSE06. The band gap in HSE06 is 4.26 eV, and without phonons nothing is absorbed between the two.", "The transition across r²SCAN's least direct gap, at a point near k = (0.27, 0, −0.03), is forbidden or nearly so: its Kane energy 2|p|²/m is under 0.01 eV. The first transition at that point whose mean Kane energy is 1 eV or more lies 0.43 eV higher.", "The polarisations' onsets lie close together: their spread, from where one reaches 1 per μm to where all do, is 0.04 eV.", "Up to 11 eV, the mean ε₂, smoothed by 0.1 eV, has peaks of 5.8 at 5.0 eV and 3.3 at 10.3 eV."]}, "run_times": {"this_property": ["HSE06 single point with band energies (16 atoms, 24 k-points, bands at 6 k-points): 17 s on 16 vCPUs (AMD EPYC).", "r²SCAN single point with independent-particle optics (16 atoms, 84 k-points, 134 bands, k·p interpolation between the k-points): 68 s on 4 vCPUs (AMD EPYC).", "r²SCAN single point with independent-particle optics (16 atoms, 84 k-points, 1 k-point for the optics, 46 empty bands): 22 s on 4 vCPUs (AMD EPYC).", "Together these used 11 vCPU-minutes."]}}